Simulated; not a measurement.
{"formula": "CoRhAl2", "space_group": "P4/mmm", "property": "magnetocrystalline anisotropy and orbital moments", "method": {"name": "r²SCAN with spin–orbit coupling, in the projected form, by second variation, summed by tetrahedra", "program": "dft", "known_error": "On 20 ferromagnetic metals in our tests, given their measured structures and orders, it had the measured easy direction for 16 and the anisotropy constant within a factor of two for 10, but another order can reverse its sign. r²SCAN has no unique form for spins that can tilt. On 60 random magnets with small cells, in the DFT code but with smearing, older PAW data and coarser k-meshes, the spin–orbit part in its multicollinear form, which we trust less, differed from the projected form's by a median of 21%, and had the other sign for 6. In the projected form, second variation came within 10% of self-consistent runs for 56 of the 58 of those that had both."}, "notes": ["The anisotropy is for 0 K, and includes the dipolar energy. We haven't tested the orbital moments against measurements.", "The remaining notes are on the crystal's structure and ground state.", "r²SCAN puts the magnetic metals Cr, Fe and Co too low in energy beside many of their compounds, so one that has been made can seem unstable, most of all where that element is among its competing phases.", "r²SCAN can give a metal moments that are too large, or that the real one lacks, and can choose the wrong order."], "caution": "The crystal's structure or ground state is in some doubt; see the notes after the results.", "values": {"anisotropy_constant_MJ_per_m3": 0.38, "anisotropy_energy_meV_per_magnetic_atom": 0.12, "easy_axis": "c", "direction_is_clear_of_the_k_point_error": true, "orbital_moments_μB": {"spins along c": {"Co": 0.039}, "spins along a": {"Co": 0.036}}}, "structure": {"cell": {"a": 4.151, "c": 2.9}, "sites": [["Co", "1a", 0, 0, 0], ["Rh", "1c", 0.5, 0.5, 0], ["Al", "2e", 0, 0.5, 0.5]], "relaxed_in": "r²SCAN", "starting_structure": "a calculated one from the Alexandria database"}, "ground_state": {"method": "r²SCAN", "program": "dft", "energy_above_hull_meV_per_atom": 22, "magnetic_order": "antiferromagnetic"}, "notes_on_the_results": {"notes": ["In the calculated order, spins are opposed in all of the Co–Co pairs at 2.90 Å and in all at 4.15 Å. The real crystal's pattern can be another.", "Spin–orbit coupling is added to the collinear state by second variation. In r²SCAN the spin moments within atomic spheres are Co ±1.05 μB.", "The easy axis is c. Spins at right angles to it, along a, cost 0.120 meV per magnetic atom more, so K = 0.383 MJ/m³, to within about 0.006 from the k-points and how they are summed.", "In meV per magnetic atom, the energy along a less that along c is made of +0.122 from spin–orbit coupling in second variation with smearing, +0.002 from removing the smearing and −0.004 from the dipolar fields between the atoms (without a sample's shape). Half the change in each element's spin–orbit energy is Co −0.016, Rh +0.134, Al +0.000. That splits what two elements cause together equally between them, and would add up to the first part if second order were exact.", "Orbital moments are means over a site's atoms, projected on orthogonalised (Löwdin) atomic orbitals, in second variation, and positive where parallel to the atom's spin.", "The dipolar part is summed over the spin density of the run without spin–orbit coupling. It leaves out each atom's field on itself, taking an atom to be all the points that lie nearest to it. With touching spheres as the atoms, it would be −0.003 meV per magnetic atom, in place of −0.004.", "In its projected form, r²SCAN sees the spin density only along the direction that is being tested, so a tilt of the spins away from that direction has no exchange field.", "The finest k-mesh has 4,096 points. The directions' energies are summed on it by tetrahedra, which have no smearing but converge more slowly with the k-mesh. The density, the spin and orbital moments and the elements' shares have a Gaussian smearing of 0.1 eV. The PAW data and the cutoff, of 561 eV, are the defaults of the DFT code.", "The remaining notes are on the crystal's structure and ground state.", "Another structure of this formula, one from Alexandria in space group P4/mmm too but with its atoms arranged differently, lies 14 meV per atom below the crystal."]}, "run_times": {"this_property": ["r²SCAN single point (8 atoms, 8×8×8 k-mesh, spin-polarised): 14 s on 4 vCPUs (Intel Xeon).", "NumPy and SciPy, dipolar sum over the spin density: 4 s on 4 vCPUs (Intel Xeon).", "r²SCAN single point with force-theorem magnetic anisotropy, continued from the converged state (8 atoms, 8×8×8 k-mesh, 16×16×16 k-mesh for the non-self-consistent bands, spin-polarised): 2.0 min on 4 vCPUs (Intel Xeon).", "Together these used 9.1 vCPU-minutes."]}}